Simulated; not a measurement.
{"formula": "CeMgSi2", "space_group": "I4_1/amd", "property": "magnetic ground state among collinear orders", "method": {"name": "r²SCAN", "program": "dft", "known_error": "On compounds of Ce, Yb and the actinides in our tests, it told rightly whether a magnet has a net moment or is an antiferromagnet in 29 of 41, and gave moments to 30 of 43 that have no magnetic order."}, "notes": ["The moments are spins alone, and a site's is that within a sphere whose radius is about 0.4 of its atom's shortest bond.", "r²SCAN leaves the 4f electron of trivalent Ce at the Fermi level, which can make an insulator a metal. A partly filled 4f shell has several states in r²SCAN, and a calculation can end in one that is up to 0.1 eV per atom above the lowest.", "r²SCAN can give a metal moments that are too large, or that the real one lacks, and can choose the wrong order.", "The moment on Ce is the spin alone, without the orbital moment, which opposes the spin and is usually larger."], "caution": "Some of these results are doubtful; see the notes after them.", "structure": {"origin_choice": 2, "cell": {"a": 4.259, "c": 36.88}, "sites": [["Ce", "8e", 0, 0.25, 0.2975], ["Mg", "8e", 0, 0.25, 0.125], ["Si", "8e", 0, 0.25, 0.7642], ["Si", "8e", 0, 0.25, 0.8269]], "relaxed_in": "r²SCAN", "starting_structure": "a calculated one from the Materials Project"}, "values": {"magnetic_order": "antiferromagnetic", "kind_of_order_is_decided_in_this_method": true, "net_moment_μB_per_formula_unit": 0.0, "site_moments_μB": {"Ce": [0.94, -0.94]}, "list_of_orders": [{"order": "the ground state's order (spins opposed in 1/4 of the Ce–Ce pairs at 4.11 Å and all at 5.74 Å)", "energy_meV_per_magnetic_atom": -2.1}, {"order": "spins opposed in half of the Ce–Ce pairs at 4.11 Å and all at 5.74 Å", "energy_meV_per_magnetic_atom": -2.0}, {"order": "spins opposed in none of the Ce–Ce pairs at 4.11 Å and all at 5.74 Å", "energy_meV_per_magnetic_atom": -0.2}, {"order": "parallel spins", "energy_meV_per_magnetic_atom": 0}, {"order": "spins opposed in all of the Ce–Ce pairs at 4.11 Å and none at 5.74 Å", "energy_meV_per_magnetic_atom": 5.2}]}, "ground_state": {"method": "r²SCAN", "program": "dft", "energy_above_hull_meV_per_atom": 0}, "notes_on_the_results": {"notes": ["By their coarse meshes of k-points, the list's energies can be several meV off.", "Spins are opposed in 1/4 of the Ce–Ce pairs at 4.10 Å and in half at 4.26 Å.", "This is the lowest state found from 11 collinear starts. The list's distances and energies, per Ce, are from rougher runs with fewer k-points, on the structure relaxed from parallel spins. With the two compared states relaxed and with the full k-points, this state lies 4.2 meV per Ce below parallel spins. The list leaves out further states, from +1.1 up.", "In its magnetic order, a distortion shifts atoms by up to 0.02 Å, which is averaged out in the structure that is given."]}}